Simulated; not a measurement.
{"material": "amorphous Ca₀.₆Ti₀.₄O₁.₄ on 4H-SiC", "family": "amorphous insulators on GaN and silicon carbide", "design": {"channel": "4H-SiC", "host": "Ca", "guest": "Ti", "share": 0.4, "nitrogen": 0}, "what": "one cell of amorphous Ca₀.₆Ti₀.₄O₁.₄", "formula": "Ca27Ti18O63", "method": "Quenched from the melt with the learned potential PET-MAD, which also gave the vibrations, and relaxed with its cell in r²SCAN (our DFT code). The gap with vibrations is from one snapshot, so its difference from the gap at rest is noisy. A gap is at Γ. It passes over one filled level for every 20 anions, and up to as many empty ones that are spread over fewer than ten atoms. The optical permittivity is from r²SCAN in VASP.", "check_against_measurements": {"summary": "Barriers for holes were compared with 18 photoemission values from three groups, mostly of simple oxides on GaN. A change of insulator within one group's values was 0.63 eV off, against 1.03 eV for predicting no change, but among the metal oxides alone it was hardly better than predicting no change. Barriers for electrons failed the same check (1.6 eV off, no better than no change), and oxynitrides, the interface's own dipole and the other properties are unchecked.", "properties": {"barrier for holes": {"bar": "missed, with an error in a change of 0.63 eV, where 0.5 was allowed and predicting no change gives 1.03", "least_change_taken_as_resolved": "0.65 eV"}}, "failed": {"barrier for electrons": "an error in a change of 1.63 eV, against a bar of 0.50 and 1.60 for predicting no change"}}, "known_limit": "Against 12 measured cases on GaN and SiC, ten of this method's conduction edges were within about 0.8 eV, as often high as low. MgO's was about 3 eV too low, and that of an oxide of Al and Ti 1.5 eV too high. So a change in the barrier for electrons between insulators was no better than predicting none.", "caveats": ["By our own rule, a cell is partly crystallised if its cations' strongest Bragg peak is over half a perfect crystal's. Glassy ones have 0.15 to 0.4 of it, and some lie between.", "The hybrid's gaps of these glasses can miss those of real films by about 2 eV either way. Silica's is 9.9 eV against a measured 8.9 (Afanas'ev and Stesmans, 2000), and MgO's barriers on GaN are 2.3 eV for holes and 0.1 for electrons, against a measured 1.2 and 2.8 (Supardan and colleagues, 2019)."], "quench_ps": 14.4, "partly_crystallised": false, "density_g_cm3": 3.176, "optical_permittivity_zz": 3.552, "gap_ev": {"r2scan": 4.008, "hse06": 5.221, "dielectric_dependent_pbe0": 6.303, "dielectric_dependent_pbe0_with_vibrations": 6.167}, "cations": {"Ca": {"anions_around": 5.815, "median_bond_angstrom": 2.366}, "Ti": {"anions_around": 4.444, "median_bond_angstrom": 1.841}}, "largest_force_left_ev_angstrom": 0.043, "structure_from_learned_potential": {"lattice_angstrom": [[11.591, 0.0, 0.0], [0.0, 11.591, 0.0], [0.0, 0.0, 11.591]], "sites_fractional": [["Ca", 0.7198, 0.0069, 0.7268], ["O", 0.338, 0.2661, 0.9971], ["O", 0.0921, 0.6071, 0.249], ["Ca", 0.5163, 0.5266, 0.8394], ["Ti", 0.1865, 0.0692, 0.276], ["O", 0.3975, 0.4902, 0.4252], ["O", 0.7472, 0.2543, 0.2004], ["Ti", 0.6065, 0.2216, 0.2491], ["O", 0.1274, 0.4123, 0.433], ["O", 0.5808, 0.9374, 0.5539], ["O", 0.3555, 0.6658, 0.2068], ["O", 0.8359, 0.5415, 0.1571], ["O", 0.0655, 0.6695, 0.5244], ["O", 0.6366, 0.806, 0.3406], ["Ti", 0.6945, 0.8705, 0.4747], ["Ca", 0.6565, 0.5781, 0.0688], ["Ti", 0.5336, 0.4343, 0.3594], ["O", 0.5433, 0.4171, 0.0004], ["Ca", 0.7696, 0.5963, 0.3402], ["Ca", 0.2418, 0.2776, 0.5097], ["O", 0.9357, 0.5763, 0.7822], ["Ca", 0.3799, 0.0762, 0.0791], ["Ca", 0.6229, 0.2407, 0.9102], ["Ti", 0.2223, 0.8616, 0.9053], ["O", 0.3142, 0.9455, 0.5558], ["O", 0.7166, 0.5847, 0.873], ["O", 0.9132, 0.7474, 0.3439], ["Ca", 0.2563, 0.5062, 0.2952], ["O", 0.9257, 0.1698, 0.0491], ["O", 0.6036, 0.8568, 0.8111], ["O", 0.1506, 0.0046, 0.8394], ["O", 0.9247, 0.2297, 0.4334], ["Ca", 0.9292, 0.8599, 0.1734], ["Ca", 0.249, 0.8219, 0.185], ["O", 0.0537, 0.998, 0.2245], ["Ti", 0.4364, 0.3436, 0.0862], ["O", 0.1631, 0.8185, 0.3766], ["O", 0.0891, 0.7929, 0.8315], ["O", 0.9472, 0.95, 0.9519], ["Ti", 0.9843, 0.5843, 0.1234], ["Ca", 0.8651, 0.3537, 0.0762], ["O", 0.1016, 0.2608, 0.8925], ["Ca", 0.8437, 0.7408, 0.8949], ["Ca", 0.6282, 0.9277, 0.1858], ["Ca", 0.7732, 0.3143, 0.5506], ["Ti", 0.988, 0.3646, 0.3752], ["O", 0.3429, 0.8755, 0.8144], ["Ca", 0.4802, 0.68, 0.3512], ["O", 0.5182, 0.6368, 0.6747], ["O", 0.4068, 0.1857, 0.5514], ["Ti", 0.6515, 0.6025, 0.6054], ["Ca", 0.1248, 0.5909, 0.8604], ["Ca", 0.2874, 0.0598, 0.7137], ["O", 0.3255, 0.9904, 0.2705], ["Ca", 0.0277, 0.4924, 0.6101], ["O", 0.7842, 0.361, 0.9019], ["O", 0.2374, 0.7162, 0.0034], ["O", 0.4977, 0.9235, 0.0453], ["O", 0.1624, 0.13, 0.4161], ["O", 0.3125, 0.7228, 0.5591], ["O", 0.3222, 0.5239, 0.9056], ["O", 0.6938, 0.7841, 0.0374], ["O", 0.5358, 0.2021, 0.0985], ["O", 0.9682, 0.7174, 0.0524], ["O", 0.8013, 0.9971, 0.1501], ["O", 0.0033, 0.3415, 0.2223], ["O", 0.1475, 0.2041, 0.6609], ["O", 0.081, 0.9046, 0.6195], ["O", 0.8264, 0.9497, 0.4965], ["O", 0.7244, 0.4749, 0.6646], ["Ca", 0.8998, 0.1426, 0.2504], ["O", 0.3157, 0.4584, 0.1212], ["Ti", 0.0557, 0.6997, 0.3747], ["Ti", 0.0254, 0.2308, 0.7583], ["Ti", 0.4964, 0.2414, 0.6686], ["O", 0.7208, 0.0776, 0.9089], ["O", 0.0385, 0.4871, 0.0178], ["Ti", 0.8371, 0.0506, 0.0049], ["Ti", 0.0122, 0.9312, 0.785], ["O", 0.9511, 0.0887, 0.7344], ["O", 0.433, 0.1714, 0.7908], ["O", 0.4501, 0.3904, 0.7035], ["O", 0.489, 0.6682, 0.9853], ["O", 0.7329, 0.7336, 0.5582], ["O", 0.4651, 0.3301, 0.2545], ["O", 0.9296, 0.3408, 0.6968], ["Ca", 0.2845, 0.3412, 0.8181], ["Ca", 0.0091, 0.0771, 0.5337], ["O", 0.8882, 0.4705, 0.436], ["O", 0.2068, 0.1728, 0.1633], ["Ti", 0.8119, 0.4779, 0.8031], ["O", 0.6292, 0.3172, 0.401], ["Ca", 0.4424, 0.0386, 0.433], ["O", 0.5911, 0.0794, 0.3076], ["Ca", 0.3459, 0.5397, 0.6124], ["Ca", 0.461, 0.8271, 0.6717], ["Ti", 0.5628, 0.817, 0.955], ["Ca", 0.099, 0.0845, 0.0107], ["O", 0.8705, 0.8669, 0.7477], ["O", 0.6502, 0.2071, 0.6774], ["O", 0.1902, 0.4747, 0.7044], ["O", 0.2343, 0.9461, 0.0384], ["Ca", 0.9195, 0.7883, 0.5827], ["Ti", 0.3468, 0.6082, 0.0391], ["O", 0.6139, 0.5544, 0.4669], ["Ti", 0.2099, 0.8347, 0.5351], ["Ca", 0.1572, 0.339, 0.073], ["O", 0.5894, 0.5396, 0.2539]]}, "structure_after_r2scan": {"lattice_angstrom": [[11.379, -0.219, 0.225], [-0.219, 11.819, 0.162], [0.225, 0.162, 11.486]], "sites_fractional": [["Ca", 0.7105, 0.0078, 0.741], ["O", 0.3396, 0.2817, 0.984], ["O", 0.084, 0.5881, 0.2594], ["Ca", 0.5068, 0.5204, 0.847], ["Ti", 0.1961, 0.0774, 0.2715], ["O", 0.385, 0.4571, 0.4353], ["O", 0.7406, 0.2667, 0.1787], ["Ti", 0.6011, 0.2308, 0.2428], ["O", 0.1337, 0.3962, 0.4338], ["O", 0.605, 0.9474, 0.568], ["O", 0.3507, 0.6624, 0.207], ["O", 0.8358, 0.5375, 0.1584], ["O", 0.0884, 0.663, 0.5265], ["O", 0.6083, 0.8303, 0.353], ["Ti", 0.7015, 0.8728, 0.472], ["Ca", 0.6569, 0.5834, 0.0739], ["Ti", 0.5304, 0.4325, 0.3621], ["O", 0.5513, 0.4206, 0.0074], ["Ca", 0.774, 0.5594, 0.3471], ["Ca", 0.2737, 0.282, 0.4976], ["O", 0.9494, 0.5805, 0.7514], ["Ca", 0.38, 0.0853, 0.02], ["Ca", 0.6406, 0.2524, 0.921], ["Ti", 0.2026, 0.8614, 0.9021], ["O", 0.3182, 0.9281, 0.5486], ["O", 0.7341, 0.6085, 0.8821], ["O", 0.9053, 0.7178, 0.3686], ["Ca", 0.2549, 0.5048, 0.3019], ["O", 0.9187, 0.1689, 0.0525], ["O", 0.587, 0.8659, 0.8209], ["O", 0.1427, 0.0056, 0.8271], ["O", 0.9216, 0.2188, 0.4331], ["Ca", 0.9173, 0.8725, 0.2402], ["Ca", 0.2826, 0.8362, 0.1702], ["O", 0.0425, 0.0183, 0.2699], ["Ti", 0.4323, 0.3441, 0.087], ["O", 0.1584, 0.8132, 0.3644], ["O", 0.0675, 0.7931, 0.8363], ["O", 0.9336, 0.9641, 0.9351], ["Ti", 0.9841, 0.5973, 0.1296], ["Ca", 0.8812, 0.3603, 0.0664], ["O", 0.0893, 0.2596, 0.887], ["Ca", 0.8563, 0.7752, 0.9262], ["Ca", 0.6078, 0.9431, 0.1881], ["Ca", 0.7808, 0.311, 0.5616], ["Ti", 0.9938, 0.3511, 0.3755], ["O", 0.3239, 0.8688, 0.8016], ["Ca", 0.4755, 0.6837, 0.3551], ["O", 0.5163, 0.642, 0.69], ["O", 0.422, 0.1712, 0.563], ["Ti", 0.6467, 0.6083, 0.6082], ["Ca", 0.1323, 0.5979, 0.8509], ["Ca", 0.2858, 0.0531, 0.6948], ["O", 0.3312, 0.9948, 0.2683], ["Ca", 0.047, 0.4778, 0.6024], ["O", 0.7938, 0.3799, 0.8975], ["O", 0.2352, 0.7192, 0.0003], ["O", 0.4677, 0.9076, 0.0574], ["O", 0.1907, 0.1361, 0.4142], ["O", 0.3331, 0.713, 0.5172], ["O", 0.3128, 0.5215, 0.9137], ["O", 0.6804, 0.7932, 0.0463], ["O", 0.5228, 0.2014, 0.0975], ["O", 0.9628, 0.7418, 0.0941], ["O", 0.7958, 0.9898, 0.1584], ["O", 0.0056, 0.3358, 0.2199], ["O", 0.1785, 0.2236, 0.6667], ["O", 0.0792, 0.8879, 0.6086], ["O", 0.8349, 0.9495, 0.4283], ["O", 0.7238, 0.488, 0.6709], ["Ca", 0.8756, 0.144, 0.2548], ["O", 0.3135, 0.4538, 0.1294], ["Ti", 0.055, 0.6871, 0.3769], ["Ti", 0.0353, 0.2219, 0.7425], ["Ti", 0.497, 0.2299, 0.687], ["O", 0.7059, 0.0789, 0.9254], ["O", 0.0396, 0.5084, 0.016], ["Ti", 0.8292, 0.0497, 0.0117], ["Ti", 0.0078, 0.9375, 0.7588], ["O", 0.9613, 0.0819, 0.698], ["O", 0.4253, 0.1484, 0.806], ["O", 0.4534, 0.3782, 0.711], ["O", 0.4859, 0.6611, 0.9855], ["O", 0.7346, 0.7363, 0.5601], ["O", 0.4638, 0.3289, 0.2582], ["O", 0.9446, 0.3255, 0.681], ["Ca", 0.2718, 0.3423, 0.809], ["Ca", 0.0082, 0.0515, 0.4878], ["O", 0.8966, 0.4533, 0.4441], ["O", 0.2071, 0.1714, 0.1447], ["Ti", 0.8136, 0.5042, 0.8051], ["O", 0.6418, 0.3336, 0.3956], ["Ca", 0.4484, 0.0332, 0.4316], ["O", 0.601, 0.0939, 0.3097], ["Ca", 0.3633, 0.5403, 0.6072], ["Ca", 0.4649, 0.8283, 0.6728], ["Ti", 0.5498, 0.8137, 0.9652], ["Ca", 0.0911, 0.0884, 0.9994], ["O", 0.8608, 0.8681, 0.7434], ["O", 0.6539, 0.2093, 0.6986], ["O", 0.2028, 0.4888, 0.7039], ["O", 0.2188, 0.9501, 0.0309], ["Ca", 0.9275, 0.7377, 0.6238], ["Ti", 0.3363, 0.6079, 0.0433], ["O", 0.5938, 0.5581, 0.4764], ["Ti", 0.2157, 0.8151, 0.5187], ["Ca", 0.1575, 0.344, 0.0684], ["O", 0.5856, 0.5452, 0.2597]]}, "run_times": ["r²SCAN and HSE06 on the channel's crystal in our DFT code (8 atoms): 8 s on 16 vCPUs (Intel Xeon).", "melt, quench and vibrations of the glass with PET-MAD, 6 runs (108 atoms): 1,828 to 1,943 s each on 4 vCPUs (AMD EPYC).", "r²SCAN relaxation of the glass in our DFT code, 6 runs (108 atoms): 170 to 753 s each on 16 vCPUs (AMD EPYC, Intel Xeon).", "levels of the glass in our DFT code, once with HSE06 and twice with dielectric-dependent PBE0, 6 runs (108 atoms): 351 to 775 s each on 16 vCPUs (AMD EPYC, Intel Xeon).", "melt and quench of the insulator on the channel with PET-MAD, 10 runs (281 atoms): 707 to 1,510 s each on 16 vCPUs (AMD EPYC, Intel Xeon).", "r²SCAN relaxation of the stack in our DFT code, 10 runs (377 atoms): 262 to 895 s each on 16 vCPUs (AMD EPYC, Intel Xeon)."]}